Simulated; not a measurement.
{"formula": "Zr4CP2N", "space_group": "P-3m1", "property": "Bader charges", "method": {"name": "r²SCAN, with Bader's analysis of the density", "program": "our DFT code", "known_error": "In our tests on over 100 crystals, our DFT code's and VASP's mean charges of an element differed by 0.01 e in the median, and by about 0.3 e at most, in perchlorates, where our DFT code's match a calculation with all the electrons."}, "notes": ["A Bader charge is not an oxidation state: in a salt it's usually smaller, and in an alloy it also counts how the atoms share the space.", "Our own script averages the atoms' charges, and gives any maximum of the density on a bond between two like atoms of a non-metal or metalloid to those atoms.", "Electrons between the atoms, as in an electride, count as an atom's unless the density has a maximum there."], "values": {"mean_charges_e": {"Zr": 1.83, "C": -2.14, "P": -1.61, "N": -1.95}, "mean_basin_volumes_Å3": {"Zr": 12.7, "C": 15.5, "P": 22.2, "N": 13.6}}, "structure": {"cell": {"a": 3.443, "c": 12.084}, "sites": [["Zr", "2d", "1/3", "2/3", 0.1051], ["Zr", "2d", "1/3", "2/3", 0.3982], ["C", "1a", 0, 0, 0], ["P", "2d", "1/3", "2/3", 0.7463], ["N", "1b", 0, 0, 0.5]], "relaxed_in": "r²SCAN", "starting_structure": "a calculated one from the Open Quantum Materials Database"}, "ground_state": {"method": "r²SCAN", "program": "our DFT code", "energy_above_hull_meV_per_atom": 96, "magnetic_order": "none"}, "run_times": {"this_property": ["Our DFT code, r²SCAN single point with Bader charges (8 atoms, 784 k-points): 22 s on 4 vCPUs (Intel Xeon)."]}}